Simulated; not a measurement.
{"formula": "Au4InSn12", "space_group": "Im-3", "property": "orbital make-up of the electronic states", "method": {"name": "r²SCAN, with Löwdin's projections of the states", "program": "our DFT code", "known_error": "In our tests on 61 crystals, our DFT code and VASP agreed within 0.05 eV on a centre and 1 point on a share nine times in ten, but another choice of orbitals often changes a share by 10 to 60% of itself, and typically moves a centre by 0.1 eV, or by 0.3 for an early metal's d and 0.7 for a metal's p."}, "notes": ["Our DFT code projects the states on free atoms' orbitals, made orthogonal by Löwdin's method, and our own script averages over energy, so counts and shares are approximate.", "A shell's centre is the mean energy of the middle 80% of its filled states, over all its element's atoms, and its marks are the means around their 10% and 90% points. Its count includes its share of the bonds, so a formally empty shell has one too.", "Energies are from the Fermi level, and states are counted down to −12 eV, or −17 for In 5s, In 5p, Sn 5s and Sn 5p. A shell may have gaps between its marks, so its centre is a mean and needn't be a level. Weight in a distant band can pull a mark far out, and the centre too.", "Densities of states are of both spins, and are converged to about 5%, except beside narrow peaks and in dips. Those at the Fermi level are averaged over about 0.1 eV, so beside a steep edge they take in its tail.", "The rest of the states lies in shells that aren't named, such as most elements' outer s, or in no orbital, as between the atoms. Most metals' empty p shells aren't projected on, so their neighbours' counts and shares take in part of that weight.", "These states are calculated without spin–orbit coupling, which would split Au 5d, In 5p and Sn 5p.", "The remaining notes are on the crystal's structure and ground state.", "r²SCAN puts grey tin, the reference for Sn, about 0.1 eV per atom too far below white tin, the metal (against the real difference in Mehl et al., arXiv:2010.07168). So a metal's formation energy can be about 0.1 eV too high for each Sn atom, as our fit to measured intermetallics also finds, with a wide scatter. That changes its energy above the hull only where elemental Sn is a competing phase."], "values": {"filled_shells": {"Au 5d": {"electrons_per_atom": 9.5, "centre_eV": -5.36, "lower_mark_eV": -6.6, "upper_mark_eV": -4.3}, "In 5s": {"electrons_per_atom": 1.8, "centre_eV": -4.01, "lower_mark_eV": -6.6, "upper_mark_eV": -1.3}, "In 5p": {"electrons_per_atom": 1.2, "centre_eV": -3.83, "lower_mark_eV": -9.1, "upper_mark_eV": -0.9}, "Sn 5s": {"electrons_per_atom": 1.6, "centre_eV": -6.99, "lower_mark_eV": -9.7, "upper_mark_eV": -2.4}, "Sn 5p": {"electrons_per_atom": 2.5, "centre_eV": -2.9, "lower_mark_eV": -7.4, "upper_mark_eV": -0.5}}, "states_at_the_fermi_level_per_eV_per_atom": 0.44, "mean_states_per_eV_per_atom_in_ranges_from_the_fermi_level": {"−1.5 to 0 eV": 0.52, "−0.3 to 0 eV": 0.48, "0 to 0.3 eV": 0.42, "0 to 1.5 eV": 0.35}, "shares_at_the_fermi_level_percent": {"Sn 5p": 83, "Sn 5s": 6, "Au 5d": 2, "In 5p": 2, "In 5s": 1, "the rest": 6}, "states_at_the_fermi_level_per_eV_per_atom_of_its_element": {"Au 5d": 0.037, "In 5s": 0.064, "In 5p": 0.14, "Sn 5s": 0.04, "Sn 5p": 0.51}}, "structure": {"cell": {"a": 9.649}, "sites": [["Au", "8c", 0.25, 0.25, 0.25], ["In", "2a", 0, 0, 0], ["Sn", "24g", 0, 0.1532, 0.3468]], "relaxed_in": "r²SCAN", "starting_structure": "a calculated one from the Alexandria database"}, "ground_state": {"method": "r²SCAN", "program": "our DFT code", "energy_above_hull_meV_per_atom": 53, "magnetic_order": "none"}, "notes_on_the_results": {"notes": ["Within 1.5 eV of the Fermi level the density of states, per eV and atom and averaged over about 0.1 eV, is highest (0.63) at −0.95 eV. Within 1.5 eV of the Fermi level it is lowest (0.16) at +0.50 eV."]}, "run_times": {"this_property": ["Our DFT code, r²SCAN single point with density of states (17 atoms, 5×5×5 k-mesh, 10×10×10 k-mesh for the density of states): 43 s on 16 vCPUs (Intel Xeon)."]}}